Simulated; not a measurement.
{"formula": "WO3", "space_group": "P2_1/c", "property": "a dopant's or impurity's charge states, levels and formation energy", "of": {"defect": "interstitial Ru"}, "series": ["Guests between the atoms in WO3 (P2_1/c)", "Ru between the atoms in different crystals"], "results": {"r²SCAN": {"method": {"name": "r²SCAN supercell at one k-point, searched from several starting structures in PBEsol, corrected for its size, and set against HSE06's band edges", "program": "VASP 6.6.1 for the supercells and the alignment of the band edges, and our DFT code for the host's permittivities, gap in HSE06 and competing phases, with our own scripts for the search, the relaxations and the size correction", "known_error": "As it's run here, against 10 measured levels of interstitials (all in Si or Ge), this method was 0.08 eV off on average, or 7% of the gap (18% at worst), where guessing mid-gap is 27% off. Any that it didn't find in the gap (2) count as at its edge. That passed our mark. As it's run here, against 33 measured levels of 4d and 5d metals on a site (21 in Si or Ge), this method was 0.18 eV off on average, or 14% of the gap (35% at worst), and mostly too high, where guessing mid-gap is 26% off. Any that it didn't find in the gap (5) count as at its edge. That passed our mark. The tests of the method as it's run here weren't blind: the calculation, and our rules for which values count, were refined after results on those cases had been seen, though nothing was fitted to them. Formation energies were checked only for 8 interstitial 3d metals in Si, and were 0.43 eV (16%) from measured ones on average, and mostly too low.", "formation_energies": "They are VASP's, all lowered by 0.12 eV, which is our DFT code's difference from it on single points at a charge of +5, each with its own elements. That is because VASP's PAW files here are lighter. At a charge of +2 the shifted energy still lies about 0.13 eV below our DFT code's."}, "values": {"host_band_gap_in_HSE06_eV": 3.1, "stable_charges": [6, 5, 4, 3, 2, 1], "further_charges_may_be_stable": true, "transition_levels": [{"charges": "+6/+5", "above_valence_band_eV": 0.97, "below_conduction_band_eV": 2.14}, {"charges": "+5/+4", "above_valence_band_eV": 1.68, "below_conduction_band_eV": 1.43}, {"charges": "+4/+3", "above_valence_band_eV": 2.17, "below_conduction_band_eV": 0.93}, {"charges": "+3/+2", "above_valence_band_eV": 2.38, "below_conduction_band_eV": 0.72}, {"charges": "+2/+1", "above_valence_band_eV": null, "below_conduction_band_eV": null}], "formation_energy_with_fermi_level_at_valence_band_top_eV": {"+6": -10.81, "+5": -9.85, "+4": -8.17, "+3": -6.0, "+2": -3.62, "+1": null}, "formation_energy_with_fermi_level_in_mid_gap_eV": -2.09, "growth_for_these_energies": {"favours_the_defect": "most", "chemical_potentials_from_elements_at_0_K_eV": {"Ru": 0.0}, "in_equilibrium_with": ["elemental Ru"]}, "unpaired_electrons": {"+6": 2, "+5": 3, "+4": 2, "+3": 1, "+2": 0}, "capture_of_a_carrier": {"charge_before": 4, "captures": "hole", "zero_phonon_line_eV": 1.68, "relaxation_energy_eV": 0.88, "mean_phonon_energy_meV": 65, "huang_rhys_factor": 13.5, "classical_barrier_to_nonradiative_capture_eV": 0.18, "emission_peak_if_radiative_eV": 0.8, "emission_width_at_300_K_eV": 0.61}}, "bader_charges": {"method": "Bader's partition of r²SCAN's density in our DFT code, on VASP's structures and spins, in units of e. They are usually much smaller than formal charges.", "by_the_cell's_charge": {"+6": {"guest": 2.25, "nearest_neighbours": [{"element": "O", "count": 6, "mean_charge": -0.97, "in_the_perfect_crystal": -1.06}]}, "+5": {"guest": 2.12, "nearest_neighbours": [{"element": "O", "count": 6, "mean_charge": -1.04, "in_the_perfect_crystal": -1.06}]}, "+4": {"guest": 1.89, "nearest_neighbours": [{"element": "O", "count": 6, "mean_charge": -1.07, "in_the_perfect_crystal": -1.06}]}, "+3": {"guest": 1.61, "nearest_neighbours": [{"element": "O", "count": 6, "mean_charge": -1.08, "in_the_perfect_crystal": -1.06}]}, "+2": {"guest": 1.32, "nearest_neighbours": [{"element": "O", "count": 6, "mean_charge": -1.1, "in_the_perfect_crystal": -1.06}]}}}, "second_code": {"method": "Our DFT code repeated the stable states in r²SCAN as single points on VASP's structures and spins, with its own PAW files and its own energies of the elements. It then searched each for a lower electronic state, with the spin free and the atoms held. The structures, the band edges, any change in a larger supercell and any hydrogen-like estimate are taken from the first calculation, so those aren't checked.", "levels_above_valence_band": {"(+6/+5)": {"VASP_eV": 0.97, "dft_eV": 1.03, "difference_as_percent_of_the_gap": 2.0}, "(+5/+4)": {"VASP_eV": 1.68, "dft_eV": 1.68, "difference_as_percent_of_the_gap": 0.0}, "(+4/+3)": {"VASP_eV": 2.17, "dft_eV": 2.21, "difference_as_percent_of_the_gap": 1.3}, "(+3/+2)": {"VASP_eV": 2.38, "dft_eV": 2.47, "difference_as_percent_of_the_gap": 2.7}}, "formation_energy_from_the_elements_in_mid_gap": {"VASP_eV": -1.97, "dft_eV": -2.08, "difference_as_percent": -6.1}, "search_by_charge": {"+6": "It found no state more than 0.05 eV lower.", "+5": "It found no state more than 0.05 eV lower.", "+4": "It found no state more than 0.05 eV lower.", "+3": "It found no state more than 0.05 eV lower.", "+2": "It found no state more than 0.05 eV lower."}}, "g0w0": {"method": "Our DFT code ran G₀W₀ from r²SCAN, without spin–orbit coupling, on the host's own cell, with a k-mesh of 3×3×2, and on the defect's closed shells, with the supercell's 64 sites and one k-point. A closed shell's quasiparticle gives the level with the atoms held, and our own code corrects that for the cell's size, taking its charge as a point. VASP's energy of the relaxation that follows is added where an electron leaves, and subtracted where one arrives. A level that takes several electrons at once is the mean of its steps. These levels weren't converged in the cell's size or checked against measurements, and a d or f level can depend strongly on the functional from which G₀W₀ starts.", "host's_gap_eV": 3.21, "levels": {"(+3/+2)": {"r²SCAN's_level_as_percent_of_HSE06's_gap": 77, "G₀W₀'s_level_above_its_valence_band_eV": 2.4, "as_percent_of_its_gap": 75, "steps": [{"from_charge": 2, "to_charge": 3, "G₀W₀'s_level_with_the_atoms_held_eV": 1.55, "r²SCAN's_relaxation_energy_eV": 0.86}]}}}}, "HSE06": {"method": {"name": "HSE06 supercell at one k-point, with the atoms relaxed from where r²SCAN left them after a search in PBEsol, and also from where the other hybrid did, and corrected for its size", "program": "Our DFT code, after the semilocal runs in VASP 6.6.1, with our own scripts for the search, the relaxations and the size correction", "known_error": "As it's run here, against 9 measured levels of interstitials (all in Si or Ge), this method was 0.13 eV off on average, or 12% of the gap (28% at worst), where guessing mid-gap is 26% off. Any that it didn't find in the gap (2) count as at its edge. That missed our pass mark, since it lacked over a fifth of the levels. It gave no value for 1 more. As it's run here, against 33 measured levels of 4d and 5d metals on a site (21 in Si or Ge), this method was 0.12 eV off on average, or 10% of the gap (32% at worst), and mostly too high, where guessing mid-gap is 26% off. Any that it didn't find in the gap (6) count as at its edge. That passed our mark. The tests of the method as it's run here weren't blind: the calculation, and our rules for which values count, were refined after results on those cases had been seen, though nothing was fitted to them."}, "values": {"host_band_gap_eV": 3.17, "stable_charges": [6, 5, 4, 3, 2, 1, 0], "further_charges_may_be_stable": true, "transition_levels": [{"charges": "+6/+5", "above_valence_band_eV": 0.74, "below_conduction_band_eV": 2.43}, {"charges": "+5/+4", "above_valence_band_eV": 1.4, "below_conduction_band_eV": 1.76}, {"charges": "+4/+3", "above_valence_band_eV": 2.06, "below_conduction_band_eV": 1.11}, {"charges": "+3/+2", "above_valence_band_eV": 2.49, "below_conduction_band_eV": 0.67}, {"charges": "+2/+1", "above_valence_band_eV": 3.02, "below_conduction_band_eV": 0.15, "doubt": "One of its states may have a widely spread carrier, so it is less sure"}, {"charges": "+1/0", "above_valence_band_eV": null, "below_conduction_band_eV": null}], "capture_of_a_carrier": {"charge_before": 5, "captures": "electron", "zero_phonon_line_eV": 1.76, "relaxation_energy_eV": 0.72, "mean_phonon_energy_meV": 70, "huang_rhys_factor": 10.3, "classical_barrier_to_nonradiative_capture_eV": 0.38, "emission_peak_if_radiative_eV": 1.04, "emission_width_at_300_K_eV": 0.56}}}, "DD-RSH-CAM": {"method": {"name": "DD-RSH-CAM supercell at one k-point, with the atoms relaxed from where r²SCAN left them after a search in PBEsol, and also from where the other hybrid did, and corrected for its size", "program": "Our DFT code, after the semilocal runs in VASP 6.6.1, with our own scripts for the search, the relaxations and the size correction", "known_error": "As it's run here, against 9 measured levels of interstitials (all in Si or Ge), this method was 0.23 eV off on average, or 20% of the gap (54% at worst), and mostly too high, where guessing mid-gap is 26% off. Any that it didn't find in the gap (2) count as at its edge. That missed our pass mark, since it lacked over a fifth of the levels. It gave no value for 1 more. As it's run here, against 31 measured levels of 4d and 5d metals on a site (21 in Si or Ge), this method was 0.17 eV off on average, or 13% of the gap (32% at worst), and mostly too high, where guessing mid-gap is 25% off. Any that it didn't find in the gap (6) count as at its edge. That passed our mark. It gave no value for 2 more. The tests of the method as it's run here weren't blind: the calculation, and our rules for which values count, were refined after results on those cases had been seen, though nothing was fitted to them."}, "values": {"host_band_gap_eV": 3.86, "stable_charges": [6, 5, 4, 3, 2, 1, 0], "further_charges_may_be_stable": true, "transition_levels": [{"charges": "+6/+5", "above_valence_band_eV": 1.23, "below_conduction_band_eV": 2.63}, {"charges": "+5/+4", "above_valence_band_eV": 1.74, "below_conduction_band_eV": 2.12}, {"charges": "+4/+3", "above_valence_band_eV": 2.53, "below_conduction_band_eV": 1.33}, {"charges": "+3/+2", "above_valence_band_eV": 3.08, "below_conduction_band_eV": 0.78}, {"charges": "+2/+1", "above_valence_band_eV": 3.46, "below_conduction_band_eV": 0.4, "doubt": "One of its states may have a widely spread carrier, so it is less sure"}, {"charges": "+1/0", "above_valence_band_eV": null, "below_conduction_band_eV": null}], "capture_of_a_carrier": {"charge_before": 5, "captures": "electron", "zero_phonon_line_eV": 2.12, "relaxation_energy_eV": 0.81, "mean_phonon_energy_meV": 74, "huang_rhys_factor": 10.9, "classical_barrier_to_nonradiative_capture_eV": 0.53, "emission_peak_if_radiative_eV": 1.31, "emission_width_at_300_K_eV": 0.61}}}}, "agreement": "The functionals r²SCAN, HSE06 and DD-RSH-CAM agree that this defect can turn positive (a donor level), but not on its charges: in r²SCAN it is stable at a charge of +6, +5, +4, +3, +2 and +1; in HSE06 and DD-RSH-CAM at +6, +5, +4, +3, +2, +1 and 0. A level counts here however deep it is, and needn't dope the crystal. In r²SCAN a state at a disputed charge isn't counted, so that difference may not be real. Further charges may be stable in each. Of the levels that can be compared, (+5/+4) differs most: r²SCAN, HSE06 and DD-RSH-CAM put it 54%, 44% and 45% of the way up their gaps, and differ by 10% of the gap. Levels that aren't settled in r²SCAN, HSE06 and DD-RSH-CAM are left out of this comparison, and may differ more. These results aren't independent: the hybrids start from r²SCAN's structures and spins, or from each other's, and try no other charge, and r²SCAN takes HSE06's band edges.", "formation_energy_from_the_elements_in_mid_gap": {"about": "The guest comes from its element at 0 K, and any atom that it replaces returns to its own, so no compound limits their chemical potentials. The Fermi level is in the middle of HSE06's gap, and each method has its own lowest charge there. The elements have r²SCAN's structures and magnetic orders in each method, but for weak moments and moves worth under 0.05 eV, and any change that r²SCAN found in a larger supercell is added in each. Unless it's noted otherwise, the r²SCAN and rev-vdW-DF2 values are VASP's, shifted by our DFT code's difference from it on single points in r²SCAN. The HSE06 value comes from the same code and supercells as its levels, with no dispersion forces. The rev-vdW-DF2 value comes from single points in VASP on r²SCAN's structures and spins, at each charge within 0.5 eV of the lowest in r²SCAN. HSE06's and rev-vdW-DF2's formation energies haven't been checked against measurements. The charge in mid-gap is +5 in r²SCAN, +4 in HSE06, +5 in rev-vdW-DF2. HSE06's value rests on elemental Ru, and a hybrid is poorly suited to a metal with partly filled d bands.", "r²SCAN": {"program": "VASP, shifted towards our DFT code", "charge": 5, "energy_eV": -2.08}, "HSE06": {"program": "our DFT code", "charge": 4, "energy_eV": -1.84, "by_charge_with_fermi_level_at_valence_band_top_eV": {"+6": -10.31, "+5": -9.57, "+4": -8.17, "+3": -6.12, "+2": -3.62, "+1": -0.61}}, "rev-vdW-DF2": {"program": "VASP, shifted towards our DFT code", "charge": 5, "energy_eV": -1.95}, "agreement": {"on_the_sign": "they agree", "spread_eV": 0.24, "spread_as_percent_of_the_mean_size": 12}}, "explaining_quantities": {"about": "These are for the first supercell, and the charges that came out stable, except those whose energy is only an estimate. Each functional relaxes from the last one's structure, and stops once it's predicted to gain under 8 meV more (16 in r²SCAN, after its first step), so distances may be a few hundredths of an Å off its own minimum, or still the last one's. One k-point can split bonds that should be equal, by as much as 6% for a soft centre in a narrow gap, and so a splitting of that size doesn't show a real distortion. A guest's move off its site may be false too. Orbitals are Kohn–Sham ones at the supercell's one k-point, which misses the band edges, and count from that functional's own valence-band top with no correction for the cell's charge, so they aren't transition levels. The nearest atoms needn't all be bonded.", "host_band_edges_on_r²SCAN's_structure_with_the_mean_potentials_aligned": {"r²SCAN": {"valence_band_top_eV": 0.0, "conduction_band_bottom_eV": 2.1}, "HSE06": {"valence_band_top_eV": -0.67, "conduction_band_bottom_eV": 2.43}}, "host_static_permittivity_in_r²SCAN_principal_values": [10.3, 37.6, 60.6], "r²SCAN": {"moments_and_shares": "within VASP's atomic spheres", "by_charge": {"+6": {"nearest_atoms_Å": {"O": [1.8, 1.85, 1.94, 1.97, 2.04, 2.09]}, "largest_move_of_a_host_atom_Å": 0.62, "the_cell's_moment_μB": 2, "moment_on_the_guest_μB": 1.28, "highest_filled_orbital": {"eV": 0.19, "percent_on_the_guest": 26}, "lowest_empty_orbital": {"eV": 0.95, "percent_on_the_guest": 48}}, "+5": {"nearest_atoms_Å": {"O": [1.95, 1.98, 1.99, 1.99, 2.0, 2.0]}, "largest_move_of_a_host_atom_Å": 0.5, "the_cell's_moment_μB": 3, "moment_on_the_guest_μB": 2.03, "highest_filled_orbital": {"eV": 0.16, "percent_on_the_guest": 22}, "lowest_empty_orbital": {"eV": 1.59, "percent_on_the_guest": 66}}, "+4": {"nearest_atoms_Å": {"O": [1.96, 1.97, 1.98, 2.02, 2.1, 2.15]}, "largest_move_of_a_host_atom_Å": 0.44, "the_cell's_moment_μB": 2, "moment_on_the_guest_μB": 1.52, "highest_filled_orbital": {"eV": 1.18, "percent_on_the_guest": 72}, "lowest_empty_orbital": {"eV": 1.95, "percent_on_the_guest": 63}}, "+3": {"nearest_atoms_Å": {"O": [2.0, 2.04, 2.04, 2.07, 2.11, 2.2]}, "largest_move_of_a_host_atom_Å": 0.41, "the_cell's_moment_μB": 1, "moment_on_the_guest_μB": 0.86, "highest_filled_orbital": {"eV": 1.35, "percent_on_the_guest": 73}, "lowest_empty_orbital": {"eV": 2.2, "percent_on_the_guest": 54}}, "+2": {"nearest_atoms_Å": {"O": [2.05, 2.06, 2.07, 2.17, 2.17, 2.2]}, "largest_move_of_a_host_atom_Å": 0.33, "the_cell's_moment_μB": 0, "highest_filled_orbital": {"eV": 1.53, "percent_on_the_guest": 76}, "lowest_empty_orbital": {"eV": 2.39, "percent_on_the_guest": 6}}}}, "HSE06": {"moments_and_shares": "Hirshfeld's and Voronoi's, in our DFT code", "by_charge": {"+6": {"nearest_atoms_Å": {"O": [1.76, 1.83, 1.89, 1.95, 2.03, 2.1]}, "largest_move_of_a_host_atom_Å": 0.73, "the_cell's_moment_μB": 2, "moment_on_the_guest_μB": 1.23, "highest_filled_orbital": {"eV": 0.1, "percent_on_the_guest": 10}, "lowest_empty_orbital": {"eV": 2.25, "percent_on_the_guest": 43}}, "+5": {"nearest_atoms_Å": {"O": [1.94, 1.95, 1.95, 1.96, 1.97, 2.01]}, "largest_move_of_a_host_atom_Å": 0.58, "the_cell's_moment_μB": 3, "moment_on_the_guest_μB": 2.04, "highest_filled_orbital": {"eV": 0.11, "percent_on_the_guest": 5}, "lowest_empty_orbital": {"eV": 2.72, "percent_on_the_guest": 58}}, "+4": {"nearest_atoms_Å": {"O": [1.93, 1.94, 1.97, 2.0, 2.1, 2.17]}, "largest_move_of_a_host_atom_Å": 0.5, "the_cell's_moment_μB": 2, "moment_on_the_guest_μB": 1.51, "highest_filled_orbital": {"eV": 0.79, "percent_on_the_guest": 60}, "lowest_empty_orbital": {"eV": 3.16, "percent_on_the_guest": 39}}, "+3": {"nearest_atoms_Å": {"O": [1.97, 2.0, 2.02, 2.09, 2.13, 2.25]}, "largest_move_of_a_host_atom_Å": 0.42, "the_cell's_moment_μB": 1, "moment_on_the_guest_μB": 0.83, "highest_filled_orbital": {"eV": 1.25, "percent_on_the_guest": 62}, "lowest_empty_orbital": {"eV": 3.34, "percent_on_the_guest": 5}}, "+2": {"nearest_atoms_Å": {"O": [2.02, 2.04, 2.04, 2.19, 2.22, 2.25]}, "largest_move_of_a_host_atom_Å": 0.34, "the_cell's_moment_μB": 0, "highest_filled_orbital": {"eV": 1.51, "percent_on_the_guest": 69}, "lowest_empty_orbital": {"eV": 3.45, "percent_on_the_guest": 4}}, "+1": {"nearest_atoms_Å": {"O": [2.03, 2.03, 2.04, 2.23, 2.24, 2.26]}, "largest_move_of_a_host_atom_Å": 0.33, "the_cell's_moment_μB": 1, "moment_on_the_guest_μB": 0.02, "highest_filled_orbital": {"eV": 2.56, "percent_on_the_guest": 3}, "lowest_empty_orbital": {"eV": 3.33, "percent_on_the_guest": 2}}}}, "DD-RSH-CAM": {"moments_and_shares": "Hirshfeld's and Voronoi's, in our DFT code", "by_charge": {"+6": {"nearest_atoms_Å": {"O": [1.84, 1.9, 1.9, 2.0, 2.03, 2.03]}, "largest_move_of_a_host_atom_Å": 0.68, "the_cell's_moment_μB": 2, "moment_on_the_guest_μB": 2.14, "highest_filled_orbital": {"eV": -0.01, "percent_on_the_guest": 1}, "lowest_empty_orbital": {"eV": 3.62, "percent_on_the_guest": 61}}, "+5": {"nearest_atoms_Å": {"O": [1.92, 1.93, 1.94, 1.94, 1.95, 2.02]}, "largest_move_of_a_host_atom_Å": 0.66, "the_cell's_moment_μB": 3, "moment_on_the_guest_μB": 2.2, "highest_filled_orbital": {"eV": 0.05, "percent_on_the_guest": 0}, "lowest_empty_orbital": {"eV": 3.74, "percent_on_the_guest": 56}}, "+4": {"nearest_atoms_Å": {"O": [1.91, 1.92, 1.98, 1.99, 2.13, 2.21]}, "largest_move_of_a_host_atom_Å": 0.54, "the_cell's_moment_μB": 2, "moment_on_the_guest_μB": 1.61, "highest_filled_orbital": {"eV": 0.39, "percent_on_the_guest": 57}, "lowest_empty_orbital": {"eV": 3.98, "percent_on_the_guest": 4}}, "+3": {"nearest_atoms_Å": {"O": [1.95, 1.98, 2.0, 2.12, 2.15, 2.32]}, "largest_move_of_a_host_atom_Å": 0.43, "the_cell's_moment_μB": 1, "moment_on_the_guest_μB": 0.86, "highest_filled_orbital": {"eV": 0.95, "percent_on_the_guest": 62}, "lowest_empty_orbital": {"eV": 4.07, "percent_on_the_guest": 2}}, "+2": {"nearest_atoms_Å": {"O": [2.01, 2.02, 2.03, 2.25, 2.26, 2.31]}, "largest_move_of_a_host_atom_Å": 0.33, "the_cell's_moment_μB": 0, "highest_filled_orbital": {"eV": 1.32, "percent_on_the_guest": 69}, "lowest_empty_orbital": {"eV": 4.17, "percent_on_the_guest": 3}}, "+1": {"nearest_atoms_Å": {"O": [2.0, 2.01, 2.04, 2.27, 2.32, 2.34]}, "largest_move_of_a_host_atom_Å": 0.33, "the_cell's_moment_μB": 1, "moment_on_the_guest_μB": 0.01, "highest_filled_orbital": {"eV": 2.72, "percent_on_the_guest": 2}, "lowest_empty_orbital": {"eV": 4.06, "percent_on_the_guest": 1}}}}}, "structure": {"host": {"relaxed_in": "r²SCAN", "relaxed_by": "our DFT code", "cell": {"a": 5.285, "b": 5.195, "c": 7.74, "beta": 91.36}, "sites": [["W", "4e", 0.2458, 0.2352, 0.2141], ["O", "4e", 0.0393, 0.5369, 0.2825], ["O", "4e", 0.2482, 0.1853, 0.494], ["O", "4e", 0.469, 0.5314, 0.7175]], "starting_structure": "a calculated one from the Materials Project"}, "defect_in_r²SCAN": {"supercell_vectors_Å": [[0.0, -10.39, 0.0], [10.571, 0.0, 0.012], [5.093, -5.195, 7.743]], "the_16_nearest_atoms_from_the_guest_by_charge_Å": {"+6": [["O", 0.63, 1.59, -0.57], ["O", -1.81, 0.29, -0.25], ["O", 1.43, -0.94, 0.93], ["O", -0.26, -0.97, -1.7], ["O", -0.44, 0.94, 1.76], ["O", -0.91, -1.49, 1.15], ["W", -2.36, -0.09, 1.75], ["O", -0.8, 1.35, -2.73], ["O", 2.16, 1.5, 1.77], ["O", 0.72, -3.1, -0.37], ["W", 0.68, 2.48, 1.92], ["W", -1.89, -0.06, -2.62], ["W", 0.48, -2.71, 1.78], ["O", 3.36, 0.26, -0.46], ["O", 1.87, 0.99, -2.73], ["O", 2.25, -1.62, -2.12]], "+5": [["O", -0.62, -1.82, 0.35], ["O", -1.52, 0.87, -0.92], ["O", 0.93, 1.43, -1.03], ["O", 0.5, -0.95, -1.68], ["O", 0.25, 0.92, 1.75], ["O", 1.88, -0.48, 0.46], ["W", 2.25, -0.02, -1.84], ["W", -0.61, 2.75, -1.27], ["W", 2.13, -0.06, 2.28], ["O", -0.73, 3.05, 0.44], ["W", -0.55, -2.79, -1.41], ["O", -2.14, -1.56, -1.77], ["O", 0.79, -1.48, 2.76], ["O", -2.23, 1.43, 2.12], ["O", -3.38, -0.4, 0.44], ["O", -1.92, -1.22, 2.7]], "+4": [["O", 0.88, 1.42, -1.03], ["O", -0.62, -1.84, 0.33], ["O", 1.87, -0.45, 0.45], ["O", 0.46, -0.93, -1.74], ["O", 0.24, 1.01, 1.82], ["O", -1.61, 0.98, -1.04], ["W", 2.16, 0.0, -1.86], ["W", 2.1, -0.01, 2.27], ["W", -0.68, 2.76, -1.27], ["W", -0.59, -2.75, -1.4], ["O", 0.76, -1.44, 2.72], ["O", -0.74, 3.06, 0.44], ["O", -2.16, -1.51, -1.8], ["O", -3.37, -0.32, 0.42], ["O", -2.26, 1.5, 2.13], ["O", -1.94, -1.15, 2.65]], "+3": [["O", 0.89, 1.42, -1.09], ["O", 1.91, -0.57, 0.45], ["O", 0.42, -1.01, -1.72], ["O", 0.22, 0.95, 1.82], ["O", -0.67, -1.97, 0.35], ["O", -1.71, 0.9, -1.06], ["W", 2.14, -0.13, -1.83], ["W", -0.71, 2.55, -1.2], ["W", 2.05, -0.12, 2.24], ["O", -0.79, 3.0, 0.48], ["W", -0.65, -2.8, -1.31], ["O", 0.71, -1.53, 2.73], ["O", -2.2, -1.59, -1.8], ["O", -2.3, 1.39, 2.12], ["O", -3.43, -0.42, 0.41], ["O", -1.99, -1.24, 2.64]], "+2": [["O", -0.94, -1.52, 1.01], ["O", -1.91, 0.58, -0.5], ["O", -0.37, 1.1, 1.71], ["O", -0.2, -0.97, -1.93], ["O", 1.72, -0.87, 1.01], ["O", 0.67, 2.03, -0.51], ["W", -2.07, 0.14, 1.7], ["W", 0.69, -2.5, 1.1], ["W", -1.96, 0.12, -2.28], ["W", 0.7, 2.76, 1.19], ["O", 0.82, -3.01, -0.56], ["O", 2.25, 1.6, 1.66], ["O", -0.67, 1.52, -2.81], ["O", 2.34, -1.39, -2.18], ["O", 3.49, 0.42, -0.49], ["O", 2.04, 1.24, -2.72]]}}}, "notes": {"on all the methods": ["Charges from +6 to 0 were calculated, in a supercell of 64 atoms whose images lie 10.4 Å apart. There, at one mean-value k-point, away from Γ, VASP relaxed 109 defect structures with PBEsol, and then, with r²SCAN, the best at each charge that the defect held. A relaxation stops, often at its first step in the second functional, once it is predicted to gain under 4 meV more in the first or 8 meV in the second (16 after its first step), and that gain is counted. One that runs out of steps may have up to 50 meV left. The size correction (after Kumagai and Oba) uses a static permittivity of 10 to 61 by axis. Of the structures in PBEsol, 60 began from random places, at charges of +6, +5, +4, +3 and +2, and three of these came to no usable end. Where PBEsol left other forms near the best there, the lowest few were relaxed in r²SCAN too. That stage, with its finds carried to nearby charges, lowered the first supercell's own state by 0.07 eV at +5, 0.12 eV at +4, 0.11 eV at +3 and 0.15 eV at +2.", "With r²SCAN, VASP also ran the states that are stable or nearly so in a larger supercell, of 160 atoms whose images lie 13.9 Å apart, but not every run there finished and came to rest. So they all keep the first cell's energies.", "Only its likeliest places and some random ones were calculated, so a lower one may have been missed.", "A guest that takes a host atom's site, and leaves that atom between the others, can count as this defect too, but the search often misses such forms. The values aren't compared with those of the two as separate defects, which may cost less.", "Only the nearest neighbours are listed, so longer bonds may be left out.", "Every value leaves out spin–orbit coupling, which in r²SCAN narrows the host's gap by 0.05 eV (2%).", "The host was relaxed with its symmetry kept. On a coarser k-mesh that both codes took, VASP's gap with the supercell's PAW files differs from our DFT code's in HSE06 by −0.182 eV (−5.9%), and in DD-RSH-CAM by −0.275 eV (−7.0%). The conduction-band bottom is set by our DFT code's gap, so depths below it from VASP's cells would change by as much against VASP's own.", "DD-RSH-CAM's share of exact exchange comes from the electronic permittivity in r²SCAN, and wasn't made self-consistent. Fitted to the screening in the random-phase approximation on r²SCAN's bands, its inverse range is 1.33 Å⁻¹.", "The search can still miss a lower structure. In 91 settled defects of a random sample, twelve further random starting structures at each charge that they held lowered the least energy at some Fermi level by over 0.1 eV in 11, in r²SCAN's first supercell. The median of those falls was 0.4 eV (17% of the gap), and the largest 1.9 eV. Counting unstable charges too, 27 of 424 states fell by over 0.1 eV. This record's values include no such further random structures.", "At a charge of +5, +4, +3 and +2, the stage with random starts replaced the search's earlier state, for a gain of under 0.5 eV. That earlier state didn't go on to any larger supercell or hybrid, where it could be the lower. ", "To scale any error here, 0.1 eV is 3.2% of this crystal's gap in HSE06. The tests and other runs of ours that the methods' notes cite mostly used earlier builds of the programs."], "on r²SCAN": ["Aligned by the mean electrostatic potential, HSE06's valence-band top lies 0.67 eV below r²SCAN's, and its conduction-band bottom 0.33 eV above r²SCAN's, whose gap is 2.10 eV with the supercell's settings. Unless it is said below, a deep level stays put while those edges move, so its depth changes by that edge's shift.", "The level (+2/+1) isn't settled: at a charge of +1, the search for a trapped electron found, as its lowest, one that has at most a quarter of its orbital on any one atom, and whose depth this method can't give. It isn't known whether the defect can turn negative.", "At a charge of +2, it has 6 O at 2.05 to 2.20 Å. At a charge of +3, with one unpaired electron and 79% of the atoms' spin on one Ru, it has 6 O at 2.00 to 2.20 Å. At a charge of +4, with two unpaired electrons and 78% of the atoms' spin on one Ru, it has 6 O at 1.96 to 2.15 Å. At a charge of +5, with three unpaired electrons and 72% of the atoms' spin on one Ru, it has 6 O at 1.95 to 2.00 Å. At a charge of +6, with two unpaired electrons and 67% of the atoms' spin on one Ru, it has 6 O at 1.80 to 2.09 Å.", "At a charge of +4 the defect can capture a hole from the valence-band top, which frees 1.68 eV. The atoms then move, by 2.5 amu^½ Å in mass-weighted distance, and give 0.88 eV to phonons, so the emission peaks at 0.80 eV. Of that relaxation, 0.48 eV is the correction for the cell's size, mostly for the ions' polarisation beyond it. The motion and its forces are only those within the cell. By the forces that set off that motion, the phonons' mean energy is 65 meV, and so the Huang–Rhys factor is 13. That makes the band 0.56 eV wide at half its height in the cold, and 0.61 eV at 300 K. The two states' parabolas cross 0.18 eV up, which is the classical barrier to capture without light. Any error in HSE06's gap passes into these energies. Stiff modes rule the phonons' mean energy, so the Huang–Rhys factor is a lower bound. This isn't the light of a transition within Ru's own d or f shells, which wasn't calculated. The hole is taken from its band's edge, though by this method it first traps itself in this crystal, by 0.39 eV, which would lower the zero-phonon line by as much. In our tests of an earlier version of this method in GaN, emission peaks were 0.15 to 0.9 eV too low, or 4 to 26% of its gap.", "Where Ru has a partly filled d or f shell, its levels are less sure, since r²SCAN misplaces such a shell. At a charge of +6 the correction for the cell's size is 2.0 eV. It takes the charge as a point, and hasn't been tested here at so high a charge, so what rests on that state is less sure than usual. The search stops at a charge of +6, though the defect may have more electrons to lose. So a level may be missing, and the formation energy too high where the Fermi level is low.", "These further numbers aren't settled. At a charge of +1 the search for a trapped electron found one that is bound by 0.55 eV, but only 14% of it lies on its leading atom. The distortion that traps the electron costs 0.49 eV, so that its light would peak at 2.06 eV.", "Whether a charge more negative than +1 is stable isn't known, since that turns on an energy that this method can't give.", "These numbers aren't settled, and are only for information. With the Fermi level at the valence-band top, the formation energy came out at −0.56 eV or less at a charge of +1 and 2.53 eV or less at 0. A bound isn't a run's energy, but that of the next charge with a weakly bound carrier added.", "With the Fermi level less than 2.04 eV above the valence-band top its energy is below zero, so it would form until it had pushed the Fermi level back.", "The size correction reaches 2.0 eV, so the energy at a charge of +6 and +5 is less sure. The charge +3 is stable by only 0.10 eV, which is within this method's error, so it may not be stable at all. In such a compound of W, HSE06's gap may be too wide as well as too narrow, and the levels' depths err with it. The edges' error also passes into the formation energies of charged states, and of those with a shallow or localised carrier.", "The chemical potentials rest on energies at 0 K in r²SCAN, by our DFT code, of the elements, the host and any competing phases, each relaxed within its symmetry and searched for lower magnetic states in small cells. Those phases were picked from lists of known and predicted crystals by earlier calculations and learned potentials' estimates, so one may have been missed. Unmeasured cells that seem to be only the host with a little of the guest weren't counted."], "on HSE06": ["Our DFT code then relaxed the perfect cell and seven of the defect's structures in HSE06, on the same lattice. The perfect cell's atoms moved by up to 0.07 Å, which gained 0.30 eV, and the defect's structures were given the same moves beforehand. The valence-band top and the gap of 3.17 eV are HSE06's by our DFT code for the crystal's own cell, whose atoms were relaxed likewise, but on a k-mesh and with its symmetry kept. That widened the gap by 0.06 eV.", "A carrier that is widely spread in r²SCAN isn't shown to be localised in the hybrid. Such an electron's level is less sure, and for interstitial 3d metals in Si has come out too shallow.", "At each structure's end our DFT code searched for a lower electronic state, with the net spin free. The atoms were held in that search, so it can miss a state that is lower only once they have moved. For the states that count it found none more than 0.03 eV lower.", "At a charge of +6 the defect was also relaxed from the structure and spin that it has in DD-RSH-CAM, which gave no clearly lower state that it holds tightly.", "As the Fermi level rises through the gap, the defect's charge goes from +6 to +5, then +4, then +3, then +2, then +1, then 0. (+6/+5) lies 0.74 eV above the valence-band top and 2.43 eV below the conduction-band bottom. (+5/+4) lies 1.40 eV above the valence-band top and 1.76 eV below the conduction-band bottom. (+4/+3) lies 2.06 eV above the valence-band top and 1.11 eV below the conduction-band bottom. (+3/+2) lies 2.49 eV above the valence-band top and 0.67 eV below the conduction-band bottom. (+2/+1) lies 3.02 eV above the valence-band top and 0.15 eV below the conduction-band bottom. (+1/0) isn't settled: at a charge of 0, a further electron may well be held like the one before it, but this method can't show by how much. It isn't known whether the defect can turn negative.", "Counting from the valence-band top, the study from r²SCAN's energies, in HSE06's gap of 3.10 eV on r²SCAN's structure, has (+6/+5) at 0.97 eV; (+5/+4) at 1.68 eV; (+4/+3) at 2.17 eV; (+3/+2) at 2.38 eV; (+2/+1) not settled; (+1/0) not settled. Not all of that study's levels are settled.", "At a charge of +2, it has 6 O at 2.02 to 2.25 Å. At a charge of +3, with one unpaired electron and 81% of the atoms' spin on one Ru, it has 6 O at 1.97 to 2.25 Å. At a charge of +1, with one unpaired electron and 80% of the atoms' spin on seven W, it has 6 O at 2.03 to 2.26 Å. At a charge of +4, with two unpaired electrons and 75% of the atoms' spin on one Ru, it has 6 O at 1.93 to 2.17 Å. At a charge of +5, with three unpaired electrons and 68% of the atoms' spin on one Ru, it has 6 O at 1.94 to 2.01 Å.", "The defect's own relaxation in HSE06 gained 0.31 eV at +6, 0.22 eV at +5, 0.10 eV at +4, 0.07 eV at +3, 0.07 eV at +2 and 0.23 eV at +1. At a charge of +1 the hybrid started from a structure that may spread the electron too far in so polar a crystal, so its level may be deeper.", "At a charge of +5 the defect can capture an electron from the conduction-band bottom, which frees 1.76 eV. The atoms then move, by 2.4 amu^½ Å in mass-weighted distance, and give 0.72 eV to phonons, so the emission peaks at 1.04 eV. Of that relaxation, 0.15 eV is the correction for the cell's size, mostly for the ions' polarisation beyond it. The motion and its forces are only those within the cell. By the forces that set off that motion, the phonons' mean energy is 70 meV, and so the Huang–Rhys factor is 10. That makes the band 0.53 eV wide at half its height in the cold, and 0.56 eV at 300 K. The two states' parabolas cross 0.38 eV up, which is the classical barrier to capture without light. Any error in HSE06's gap passes into these energies. Stiff modes rule the phonons' mean energy, so the Huang–Rhys factor is a lower bound. This isn't the light of a transition within Ru's own d or f shells, which wasn't calculated. This hybrid's light, as it's calculated here, wasn't checked against measurement.", "Where Ru has a partly filled d or f shell, its levels are less sure, since its starting structures and spins come from semilocal functionals, and a hybrid too can misplace such a shell. At a charge of +6 the correction for the cell's size is −0.3 eV. It takes the charge as a point, and hasn't been tested here at so high a charge, so what rests on that state is less sure than usual. The search stops at a charge of +6, though the defect may have more electrons to lose. So a level may be missing where the Fermi level is low.", "In such a compound of W, HSE06's gap may be too wide as well as too narrow, and the levels' depths err with it."], "on DD-RSH-CAM": ["Our DFT code then relaxed the perfect cell and seven of the defect's structures in DD-RSH-CAM, on the same lattice. The perfect cell's atoms moved by up to 0.16 Å, which gained 1.24 eV, and the defect's structures were given the same moves beforehand. The valence-band top and the gap of 3.86 eV are DD-RSH-CAM's by our DFT code for the crystal's own cell, whose atoms were relaxed likewise, but on a k-mesh and with its symmetry kept. That narrowed the gap by 0.04 eV. DD-RSH-CAM's share of exact exchange falls from 100% at short range to 19% at long range, which is the inverse of the crystal's electronic permittivity, and is half way between at 0.4 Å. Where a band edge is made of d levels whose shell isn't full, DD-RSH-CAM's gap can be far too wide: by 1 to 3 eV in the monoxides from MnO to NiO (Liu et al., 2020, J. Phys.: Condens. Matter 32, 015502). In our tests it is 0.7 eV too wide in TiO₂, whose shell is empty, and in LiCoO₂, whose cobalt has no moment, it is 6.5 eV where HSE06 gives 4.2.", "A carrier that is widely spread in r²SCAN isn't shown to be localised in the hybrid. Such an electron's level is less sure, and for interstitial 3d metals in Si has come out too shallow.", "At each structure's end our DFT code searched for a lower electronic state, with the net spin free. The atoms were held in that search, so it can miss a state that is lower only once they have moved. For the states that count it found none more than 0.03 eV lower.", "At a charge of +6 the defect was also relaxed from the structure and spin that it has in HSE06, which gave the state that counts, whose gain on relaxing is from there.", "As the Fermi level rises through the gap, the defect's charge goes from +6 to +5, then +4, then +3, then +2, then +1, then 0. (+6/+5) lies 1.23 eV above the valence-band top and 2.63 eV below the conduction-band bottom. (+5/+4) lies 1.74 eV above the valence-band top and 2.12 eV below the conduction-band bottom. (+4/+3) lies 2.53 eV above the valence-band top and 1.33 eV below the conduction-band bottom. (+3/+2) lies 3.08 eV above the valence-band top and 0.78 eV below the conduction-band bottom. (+2/+1) lies 3.46 eV above the valence-band top and 0.40 eV below the conduction-band bottom. (+1/0) isn't settled: at a charge of 0, a further electron may well be held like the one before it, but this method can't show by how much. It isn't known whether the defect can turn negative.", "Counting from the valence-band top, the study from r²SCAN's energies, in HSE06's gap of 3.1 eV, has (+6/+5) at 0.97 eV; (+5/+4) at 1.68 eV; (+4/+3) at 2.17 eV; (+3/+2) at 2.38 eV; (+2/+1) not settled; (+1/0) not settled. That puts (+6/+5) 2.14 eV, (+5/+4) 1.43 eV, (+4/+3) 0.93 eV and (+3/+2) 0.72 eV below HSE06's conduction-band bottom. Not all of that study's levels are settled.", "At a charge of +2, it has 6 O at 2.01 to 2.31 Å. At a charge of +3, with one unpaired electron and 83% of the atoms' spin on one Ru, it has 6 O at 1.95 to 2.32 Å. At a charge of +1, with one unpaired electron and 72% of the atoms' spin on six W, it has 6 O at 2.00 to 2.34 Å. At a charge of +4, with two unpaired electrons and 79% of the atoms' spin on one Ru, it has 6 O at 1.91 to 2.21 Å. At a charge of +5, with three unpaired electrons and 73% of the atoms' spin on one Ru, it has 6 O at 1.92 to 2.02 Å.", "The defect's own relaxation in DD-RSH-CAM gained 0.67 eV at +6, 0.74 eV at +5, 0.40 eV at +4, 0.24 eV at +3, 0.17 eV at +2 and 0.29 eV at +1. At a charge of +1 the hybrid started from a structure that may spread the electron too far in so polar a crystal, so its level may be deeper.", "At a charge of +5 the defect can capture an electron from the conduction-band bottom, which frees 2.12 eV. The atoms then move, by 2.7 amu^½ Å in mass-weighted distance, and give 0.81 eV to phonons, so the emission peaks at 1.31 eV. Of that relaxation, 0.16 eV is the correction for the cell's size, mostly for the ions' polarisation beyond it. The motion and its forces are only those within the cell. By the forces that set off that motion, the phonons' mean energy is 74 meV, and so the Huang–Rhys factor is 11. That makes the band 0.58 eV wide at half its height in the cold, and 0.61 eV at 300 K. The two states' parabolas cross 0.53 eV up, which is the classical barrier to capture without light. Any error in DD-RSH-CAM's gap passes into these energies. Stiff modes rule the phonons' mean energy, so the Huang–Rhys factor is a lower bound. This isn't the light of a transition within Ru's own d or f shells, which wasn't calculated. This hybrid's light, as it's calculated here, wasn't checked against measurement.", "Where Ru has a partly filled d or f shell, its levels are less sure, since its starting structures and spins come from semilocal functionals, and a hybrid too can misplace such a shell. At a charge of +6 the correction for the cell's size is −0.3 eV. It takes the charge as a point, and hasn't been tested here at so high a charge, so what rests on that state is less sure than usual. The search stops at a charge of +6, though the defect may have more electrons to lose. So a level may be missing where the Fermi level is low.", "The search can miss holes that are trapped on separate anions, and the hybrid was given a further start for them only where its notes say so, on one choice of atoms. So a state with several holes may lie lower than any here, by some tenths of an eV or more, which would move or add levels on the valence band's side."]}, "run_times": ["HSE06 single point, with a search for lower states, in our DFT code, 2 runs (64 to 65 atoms): 390 to 675 s each on 8 vCPUs (AMD EPYC).", "HSE06 relaxation, with a search for lower states, in our DFT code, 8 runs (64 to 65 atoms): 168 to 6,116 s each on 8 vCPUs (AMD EPYC, Intel Xeon).", "HSE06 band edges of the host in our DFT code (16 atoms): 20 s on 16 vCPUs (AMD EPYC).", "HSE06 relaxation of the host's own cell in our DFT code (16 atoms): 77 s on 8 vCPUs (AMD EPYC).", "HSE06 band edges of the host in our DFT code (16 atoms): 58 s on 8 vCPUs (Intel Xeon).", "DD-RSH-CAM single point, with a search for lower states, in our DFT code, 2 runs (64 to 65 atoms): 540 to 3,404 s each on 8 vCPUs (AMD EPYC, Intel Xeon).", "DD-RSH-CAM relaxation, with a search for lower states, in our DFT code, 8 runs (64 to 65 atoms): 377 to 3,392 s each on 8 vCPUs (AMD EPYC, Intel Xeon).", "DD-RSH-CAM band edges of the host in our DFT code (16 atoms): 30 s on 16 vCPUs (AMD EPYC).", "DD-RSH-CAM relaxation of the host's own cell in our DFT code (16 atoms): 395 s on 8 vCPUs (Intel Xeon).", "DD-RSH-CAM band edges of the host in our DFT code (16 atoms): 154 s on 8 vCPUs (Intel Xeon).", "HSE06 single point of a reference in our DFT code (2 atoms): 45 s on 8 vCPUs (AMD EPYC).", "r²SCAN single point, with a search for lower states, in our DFT code, 6 runs (64 to 65 atoms): 47 to 102 s each on 8 vCPUs (AMD EPYC, Intel Xeon).", "r²SCAN single point of a reference in our DFT code (2 atoms): 10 s on 8 vCPUs (AMD EPYC).", "G₀W₀ of the host in our DFT code (16 atoms): 9 s on 16 vCPUs (AMD EPYC).", "G₀W₀ of a doped supercell in our DFT code (65 atoms): 122 s on 16 vCPUs (Intel Xeon)."]}